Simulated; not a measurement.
{"formula": "Nb4GaC2S", "space_group": "P-6m2", "property": "plasma frequency and Fermi velocity", "method": {"name": "r²SCAN", "program": "The DFT code and BoltzTraP2 26.3.1", "known_error": "In our tests on 28 metals, its plasma frequencies missed the measured ones by 13% in the median and were mostly too high, most of all in the magnets Fe and FeSn, at 1.7 and 2.6 times the measured."}, "notes": ["BoltzTraP2 interpolated the bands from 400 irreducible k-points. The sums over the Fermi surface are at 300 K, without spin–orbit coupling. The plasma frequency is Drude's, unscreened. All electrons are taken to have one mean free path λ, which isn't calculated. Correlations that make electrons heavier are left out."], "values": {"plasma_frequency_eV": 4.51, "rms_fermi_velocity_1e5_m_per_s": 5.72, "resistivity_times_mean_free_path_1e-16_ohm_m2": 14.7, "lowest_plasma_frequency_eV": 1.9, "highest_plasma_frequency_eV": 5.35, "resistivity_times_mean_free_path_along_best_axis_1e-16_ohm_m2": 10.6, "resistivity_times_mean_free_path_along_worst_axis_1e-16_ohm_m2": 64.7}, "structure": {"cell": {"a": 3.233, "c": 12.476}, "sites": [["Nb", "2g", 0, 0, 0.3562], ["Nb", "2h", "1/3", "2/3", 0.1707], ["Ga", "1a", 0, 0, 0], ["C", "2i", "2/3", "1/3", 0.2613], ["S", "1d", "1/3", "2/3", 0.5]], "relaxed_in": "r²SCAN", "starting_structure": "a calculated one from the Open Quantum Materials Database"}, "ground_state": {"method": "r²SCAN", "program": "dft", "energy_above_hull_meV_per_atom": 16, "magnetic_order": "none"}, "notes_on_the_results": {"notes": ["The plasma frequency is 5.35 eV in the ab plane and 1.90 along c, with a root mean square of 4.51. On their own k-mesh, these sums have 0.34 states per eV and atom at the Fermi level.", "The resistivity times λ is 10.6 × 10⁻¹⁶ Ω m² in the ab plane and 64.7 along c, with a harmonic mean of 14.7."]}, "run_times": {"this_property": ["r²SCAN single point with band energies, 2 runs (8 atoms, 576 k-points): 19 s (bands at 72 k-points) and 23 s (bands at 176 k-points) on 4 vCPUs (AMD EPYC).", "r²SCAN single point with band energies, 3 runs (8 atoms, 576 k-points): from 10 s (bands at 400 k-points) to 13 s (bands at 320 k-points) on 16 vCPUs (AMD EPYC), summing to 35 s.", "BoltzTraP2, band interpolation and Boltzmann transport, 3 runs (8 atoms, 5 bands): from 5 s (72 irreducible k-points) to 6 s (400 irreducible k-points) on 4 vCPUs (AMD EPYC), summing to 16 s.", "Together these used 13 vCPU-minutes."]}}